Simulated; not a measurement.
{"material": "Cu(111) on Sn-ended Zr₂SnC(0001) (211 MAX structure)", "family": "metal films on conducting carbides and nitrides", "design": {"metal": "Cu(111)", "substrate": "Zr2SnC(0001):Sn"}, "interface": "Cu(111) on Sn-ended Zr₂SnC(0001) (211 MAX structure)", "metal_structure": "fcc", "model": "A clean film on a clean face, at 0 K. It is strained to a common cell with at least six of its atoms to a layer, and never to a smaller one or a multiple of that, even where the two lattices match, so it usually meets the face at many different sites. The work of adhesion is the work to part them, or twice the metal's surface energy if that is less. The contact angle follows from it by the Young–Dupré equation.", "method": "r²SCAN+rVV10 with PAW at 450 eV, in the DFT code. The learned potential PET-MAD searched for the face's reconstruction and the film's placing, and DFT relaxed the lowest that it found, with the ceramic's lower half held and the film's outer layers rigid. There is no dipole correction. Each material's crystal and surface energy, and an insulator's band edges, were calculated once beforehand, and aren't among this design's timed runs.", "check_against_measurements": {"summary": "The work of adhesion was compared with published wetting, mostly read at second hand (Samsonov 1980, Xiao 1996, Nicholas 1998, Frage 2002, and others). Nearly all is of liquid drops, whose works were divided by 0.78, the median ratio of the liquids' measured tensions to the calculated surface energies. Only six pairs on these crystals were scored, too few for a verdict. Changes between Ag, Cu, Co and Ni on TiN were 0.89 J/m² off, against 1.68 for predicting none. The one change of substrate was 2.7 J/m² off, against a single doubtful angle for Co on ZrN, so the least change is supported only for a change of metal. On TiN and TiC, Ag, Cu, Co and Sn came out 0.5 to 1.2 J/m² too high. Pairs that reacted in the laboratory or were disputed were left out, though some are allowed here, such as Co on TiC. The angle was not scored, and the height is unchecked. Those six are all on the rock salt structure. Two that were found later, Cu on Mo₂C and Ag on Ti₂SnC, were missed by 0.1 and 0.2 J/m². The second was calculated to wet fully, so its value is just twice silver's surface energy. The other structures are unchecked, as are films of Sb, Bi and compounds.", "properties": {"work of adhesion": {"bar": "missed, with an error in a change of 1.30 J/m² where at most 0.45 was allowed, on 4 independent changes where 8 were needed", "least_change_taken_as_resolved": "1.5 J/m²"}}}, "warnings": ["This face's ending names its highest atoms, or an ionic crystal's highest cation, which needn't make up its whole outer plane."], "work_of_adhesion_J_per_m2": 2.62, "work_to_part_J_per_m2": 2.62, "work_to_part_before_sides_relax_J_per_m2": 2.75, "work_to_part_by_PET_MAD_J_per_m2": 2.25, "given_back_as_sides_relax_J_per_m2": {"film": 0.05, "ceramic": 0.08}, "contact_angle_degrees": 66, "metal_surface_energy_J_per_m2": 1.85, "ceramic_surface_energy_mean_of_both_faces_J_per_m2": 2.14, "first_layer_above_highest_ceramic_atom_angstrom": 2.29, "first_layer_to_nearest_ceramic_atom": {"Cu–Sn": {"least_angstrom": 2.53, "mean_angstrom": 2.65, "film_atoms": 7, "film_atoms_near_the_least": 7, "near_means_within_angstrom": 0.35}, "Cu–Zr": {"least_angstrom": 4.58, "mean_angstrom": 4.87, "film_atoms": 7, "film_atoms_near_the_least": 4, "near_means_within_angstrom": 0.35}, "Cu–C": {"least_angstrom": 5.97, "mean_angstrom": 6.11, "film_atoms": 7, "film_atoms_near_the_least": 7, "near_means_within_angstrom": 0.35}}, "in_the_top_angstrom_of_a_cell_of_the_bare_face": "1 Sn", "area_angstrom2": 39.2, "film_principal_strains": [0.0104, 0.0104], "angle_as_laid_between_film_shortest_in_plane_bond_and_face_shortest_repeat_degrees": 19.1, "k_mesh": [4, 4, 1], "crystals": ["Zr₂SnC is indexed in P63/mmc, with a = 3.366 Å, c = 14.620 Å, as DFT relaxed it. It started from the Materials Project's entry mp-4613, which PET-MAD relaxed first."], "structure_relaxed_by_PET_MAD": {"cell_angstrom": [[-3.366, -5.829, 0.0], [6.731, 0.0, 0.0], [0.0, 0.0, 31.705]], "elements": ["Sn", "Sn", "Sn", "Sn", "Zr", "Zr", "Zr", "Zr", "C", "C", "C", "C", "Zr", "Zr", "Zr", "Zr", "Sn", "Sn", "Sn", "Sn", "Zr", "Zr", "Zr", "Zr", "C", "C", "C", "C", "Zr", "Zr", "Zr", "Zr", "Cu", "Cu", "Cu", "Cu", "Cu", "Cu", "Cu", "Cu", "Cu", "Cu", "Cu", "Cu", "Cu", "Cu", "Cu", "Cu", "Cu", "Cu", "Cu", "Cu", "Cu", "Cu", "Cu", "Cu", "Cu", "Cu", "Cu", "Cu"], "positions_angstrom": [[3.331, -1.953, 17.754], [-0.2, -2.018, 17.762], [1.708, -4.705, 17.76], [-1.569, -4.986, 17.756], [5.028, -0.967, 15.32], [1.66, -0.988, 15.319], [3.364, -3.895, 15.32], [-0.013, -3.894, 15.29], [-0.015, -0.007, 14.078], [3.346, -0.012, 14.074], [-1.697, -2.916, 14.074], [1.675, -2.924, 14.073], [3.352, -1.948, 12.821], [-0.012, -1.946, 12.818], [1.67, -4.864, 12.818], [-1.698, -4.862, 12.818], [5.048, -0.972, 10.399], [1.683, -0.972, 10.399], [3.366, -3.886, 10.399], [0.0, -3.886, 10.399], [3.364, -1.939, 7.977], [-0.002, -1.939, 7.977], [1.681, -4.854, 7.977], [-1.684, -4.854, 7.977], [3.364, -5.825, 6.723], [-0.002, -5.825, 6.723], [5.047, -2.91, 6.723], [1.681, -2.91, 6.723], [5.047, -0.967, 5.5], [1.681, -0.967, 5.5], [3.364, -3.882, 5.5], [-0.002, -3.882, 5.5], [4.759, -2.252, 20.006], [4.27, -4.775, 20.131], [6.675, -3.933, 19.869], [2.357, -3.116, 19.998], [3.778, -7.27, 20.151], [-0.564, -6.432, 20.008], [1.865, -5.595, 20.136], [3.298, -1.996, 22.065], [2.832, -4.484, 22.126], [5.245, -3.638, 22.086], [7.638, -2.86, 22.09], [2.322, -6.987, 22.131], [4.745, -6.171, 22.13], [0.386, -5.32, 22.088], [1.853, -1.717, 24.149], [1.372, -4.215, 24.149], [3.776, -3.383, 24.149], [6.18, -2.55, 24.149], [0.891, -6.714, 24.149], [3.295, -5.881, 24.149], [5.699, -5.048, 24.149], [4.738, -2.272, 26.205], [4.257, -4.77, 26.205], [6.661, -3.938, 26.205], [2.334, -3.105, 26.205], [3.776, -7.269, 26.205], [-0.551, -6.436, 26.205], [1.853, -5.603, 26.205]]}, "structure_relaxed_by_DFT": {"cell_angstrom": [[-3.366, -5.829, 0.0], [6.731, 0.0, 0.0], [0.0, 0.0, 31.705]], "elements": ["Sn", "Sn", "Sn", "Sn", "Zr", "Zr", "Zr", "Zr", "C", "C", "C", "C", "Zr", "Zr", "Zr", "Zr", "Sn", "Sn", "Sn", "Sn", "Zr", "Zr", "Zr", "Zr", "C", "C", "C", "C", "Zr", "Zr", "Zr", "Zr", "Cu", "Cu", "Cu", "Cu", "Cu", "Cu", "Cu", "Cu", "Cu", "Cu", "Cu", "Cu", "Cu", "Cu", "Cu", "Cu", "Cu", "Cu", "Cu", "Cu", "Cu", "Cu", "Cu", "Cu", "Cu", "Cu", "Cu", "Cu"], "positions_angstrom": [[3.345, -1.965, 17.72], [-0.193, -1.999, 17.738], [1.701, -4.694, 17.732], [-1.562, -4.985, 17.732], [5.032, -0.965, 15.301], [1.665, -0.988, 15.301], [3.368, -3.894, 15.301], [-0.011, -3.889, 15.279], [-0.011, -0.006, 14.066], [3.348, -0.006, 14.057], [-1.692, -2.914, 14.056], [1.675, -2.926, 14.056], [3.353, -1.949, 12.808], [-0.015, -1.946, 12.801], [1.674, -4.864, 12.802], [-1.698, -4.867, 12.801], [5.048, -0.972, 10.399], [1.683, -0.972, 10.399], [3.366, -3.886, 10.399], [0.0, -3.886, 10.399], [3.364, -1.939, 7.977], [-0.002, -1.939, 7.977], [1.681, -4.854, 7.977], [-1.684, -4.854, 7.977], [3.364, -5.825, 6.723], [-0.002, -5.825, 6.723], [5.047, -2.91, 6.723], [1.681, -2.91, 6.723], [5.047, -0.967, 5.5], [1.681, -0.967, 5.5], [3.364, -3.882, 5.5], [-0.002, -3.882, 5.5], [4.76, -2.251, 19.995], [4.28, -4.774, 20.116], [6.679, -3.929, 19.86], [2.358, -3.108, 19.988], [3.778, -7.262, 20.133], [-0.552, -6.427, 19.99], [1.876, -5.585, 20.115], [3.306, -1.995, 22.037], [2.847, -4.482, 22.102], [5.254, -3.641, 22.066], [7.642, -2.859, 22.067], [2.326, -6.981, 22.106], [4.753, -6.178, 22.107], [0.398, -5.318, 22.065], [1.859, -1.712, 24.116], [1.378, -4.21, 24.116], [3.782, -3.377, 24.116], [6.186, -2.545, 24.116], [0.897, -6.708, 24.116], [3.301, -5.876, 24.116], [5.705, -5.043, 24.116], [4.743, -2.267, 26.172], [4.263, -4.765, 26.172], [6.666, -3.933, 26.172], [2.339, -3.1, 26.172], [3.782, -7.264, 26.172], [-0.545, -6.431, 26.172], [1.859, -5.598, 26.172]]}, "run_times": ["search of a film's placings with PET-MAD (60 atoms): 29 s on 16 vCPUs (Intel Xeon).", "r²SCAN+rVV10 relaxation of a slab, 5 runs (28 to 60 atoms): 19 to 308 s each on 16 vCPUs (AMD EPYC, Intel Xeon)."]}